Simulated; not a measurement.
{"formula": "Nb3AuC", "space_group": "Cmcm", "property": "plasma frequency and Fermi velocity", "method": {"name": "r²SCAN", "program": "The DFT code and BoltzTraP2 26.3.1", "known_error": "In our tests on 28 metals, its plasma frequencies missed the measured ones by 13% in the median and were mostly too high, most of all in the magnets Fe and FeSn, at 1.7 and 2.6 times the measured."}, "notes": ["BoltzTraP2 interpolated the bands from 1572 irreducible k-points. The sums over the Fermi surface are at 300 K, without spin–orbit coupling. The plasma frequency is Drude's, unscreened. All electrons are taken to have one mean free path λ, which isn't calculated. Correlations that make electrons heavier are left out."], "values": {"plasma_frequency_eV": 2.93, "rms_fermi_velocity_1e5_m_per_s": 2.7, "resistivity_times_mean_free_path_1e-16_ohm_m2": 16.8, "lowest_plasma_frequency_eV": 2.13, "highest_plasma_frequency_eV": 3.77, "resistivity_times_mean_free_path_along_best_axis_1e-16_ohm_m2": 11.0, "resistivity_times_mean_free_path_along_worst_axis_1e-16_ohm_m2": 26.9}, "structure": {"cell": {"a": 3.192, "b": 11.169, "c": 8.75}, "sites": [["Nb", "4c", 0, 0.0332, 0.25], ["Nb", "8f", 0, 0.3737, 0.0412], ["Au", "4c", 0, 0.7443, 0.25], ["C", "4a", 0, 0, 0]], "relaxed_in": "r²SCAN", "starting_structure": "a calculated one from the Alexandria database"}, "ground_state": {"method": "r²SCAN", "program": "dft", "energy_above_hull_meV_per_atom": 33, "magnetic_order": "none"}, "notes_on_the_results": {"notes": ["The plasma frequency is 3.77 eV along a, 2.64 along c and 2.13 along b, with a root mean square of 2.93. On their own k-mesh, these sums have 0.70 states per eV and atom at the Fermi level.", "The resistivity times λ is 11.0 × 10⁻¹⁶ Ω m² along a, 19.9 along c and 26.9 along b, with a harmonic mean of 16.8."]}, "run_times": {"this_property": ["r²SCAN single point with band energies, 7 runs (10 atoms, 288 k-points): from 7 s (bands at 96 k-points) to 20 s (bands at 1,572 k-points) on 16 vCPUs (AMD EPYC), summing to 1.7 min.", "BoltzTraP2, band interpolation and Boltzmann transport, 4 runs (10 atoms, 8 bands): from 3 s (96 irreducible k-points) to 15 s (1,572 irreducible k-points) on 4 vCPUs (AMD EPYC), summing to 26 s.", "Together these used 29 vCPU-minutes."]}}